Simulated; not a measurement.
{"fragment": "MoF6", "formula": "MoF6", "covered_by": "CH3*, 6 in the cell, or 5.3 a nm²", "face": "Mo(110)", "about": "Part of a network of reactions for the thermal atomic layer deposition of Mo on itself. The slab was cut from the crystal at rev-vdW-DF2's lattice (a = 3.149 Å), and is 6.7 Å thick, with its lowest 50% of atoms held. In rev-vdW-DF2's tests of this slab with Cl, CO and an adatom, a finer k-mesh than the energies' moved an energy of adsorption by up to 0.03 eV (1.5%), a wider cell (where the site was the same) by 0.02 eV (0.8%), and more held layers by 0.02 eV (0.9%), where the percentages are of those energies' mean size. ", "method": "Plane-wave PAW DFT in our DFT code. rev-vdW-DF2 made the structures and vibrations, from starts that learned potentials proposed, and r²SCAN+rVV10, optB88-vdW and RPBE are single points on those structures. optB88-vdW is close kin to rev-vdW-DF2, so their agreement shows little. RPBE has no dispersion, so it binds large fragments too weakly, to the slab and to each other. A star marks what is adsorbed. Energies are electronic, with no zero-point energy unless they say so. PET-MAD ran with D3 dispersion. The slab is Mo64, with its lowest 32 atoms held, in a cell of 1.12 nm² by 25 Å, with a dipole correction. Its k-mesh is 2×2 shifted for structures and 3×3 for energies, which are extrapolated from a Gaussian smearing of 0.2 eV. Each energy had a search for lower electronic states. rev-vdW-DF2's also tested for a magnet, and the other methods have spin only where it found one. In a bond or a structure the slab's atoms are marked (s) and the layer's (l), and z is from the slab's highest atom under the layer alone. Atoms count as bonded within 1.22 times the sum of their covalent radii plus 0.1 Å, and hollows of different stacking aren't told apart. Wavenumbers are with the slab held still, so by the reduced mass the stretch of a bond to one of its atoms is too low, by up to about half where that atom is much the lighter. The layer is held still too, so the stretch of a heavy atom's bond to one of its light atoms can be several times too low. The layer's copies are spectators, and whatever the equation names is added to them. Every structure has that same count, which stay whole on the slab but are arranged anew, and its energy is taken against the layer alone, as its own search arranged it, which needn't be the lowest way. What is added can squeeze the spectators into the rest of a small cell, which can cost more than on a wide face at this coverage. Only a metal atom that is added, bare or in a complex, may bond to spectators, and not if one of its ligands is their like. Any other bond to one counts as another species, and so as another step. Whether such a layer would form, or last at a process's temperature, isn't tested here.", "the_layer_alone_in_rev-vdW-DF2": {"copies_by_their_bonds": {"C to 3 Mo": 4, "C to 3 Mo; H to 1 Mo": 2}}, "known_errors": ["Against 9 binding energies of H, O and small molecules on Ru, Rh and Ir, derived from measurements, the mean absolute error was 0.33 eV (29% of the mean size) in rev-vdW-DF2, 0.49 (43%) in r²SCAN+rVV10, 0.33 (29%) in optB88-vdW and 0.29 (25%) in RPBE. In rev-vdW-DF2, all of them were too strong. RPBE's error is mostly that of NH₃ and two alkanes, which it binds too weakly or not at all. In rev-vdW-DF2, 7 differences between them of over 0.2 eV (0.61 on average) were 25% off, and 100% had the right sign. So rev-vdW-DF2 missed our pass mark (0.2 eV and 25%, with differences under 50% off and 85% right in sign). Trends between faces are barely tested. No measured case had a halogen, a precursor or a large ligand, or was on Mo or a compound.", "In all 26 whole reactions that were checked against tabulated enthalpies (of metal halides, carbonyls and RuO₄), all four methods put the way from the gaseous precursor to the film too far uphill, by a mean 1.6 to 1.9 eV a molecule (47% to 57% of the mean size). Their spread doesn't show this error, and how it's shared among the steps is unknown.", "That check is of clean faces. Among spectators only two values were checked, water's binding among O on Ru and CO's barrier to burning among O on Rh (with 0.44 of a layer, against the measured 0.5), and the mean absolute error was 0.18 eV (20% of the mean size) in rev-vdW-DF2, 0.33 (37%) in r²SCAN+rVV10, 0.18 (21%) in optB88-vdW and 0.27 (30%) in RPBE. These are too few for a pass.", "A lower arrangement may exist. A fragment that is no step's reactant has seldom had such a start.", "Of 161 random states and tops on covered faces, a search twice as long from another seed found one lower by over 0.1 eV for 29 (18%), by 1.12 eV at most, and only a higher one for 25. It found one for 1 of the 2 that had none.", "In 14 random cases with no spin in the narrower cells, VASP's r²SCAN+rVV10 gave the saddles' heights over their two ends within 0.008 eV of this program's on average (1.0% of their mean size), and 0.04 eV at worst."], "search": "The learned potential PET-MAD relaxed 56 starts, and then 64 changes to the lowest. The starts brought the free molecule down onto the layer or into a hole in it, or took its poses from the clean face, so a lower form may lie behind a barrier. Some were set aside, as it broke up (5 starts). Another learned potential relaxed the lowest again. DFT relaxed 6 of the proposed structures.", "reaction": "MoF6(g) → MoF6*", "its_energy_eV": {"covered": {"rev-vdW-DF2": -2.63, "r²SCAN+rVV10": -3.2, "optB88-vdW": -2.94, "RPBE": -0.93, "range": "2.27 eV, 94% of their mean size (0.57 eV without RPBE)", "signs": "agree"}, "clean": {"rev-vdW-DF2": -2.59, "r²SCAN+rVV10": -3.37, "optB88-vdW": -2.81, "RPBE": -1.46}}, "rise_from_the_clean_face_eV": {"rev-vdW-DF2": -0.03, "r²SCAN+rVV10": 0.17, "optB88-vdW": -0.14, "RPBE": 0.53, "range": "0.67 eV, 308% of their mean size (0.31 eV without RPBE)", "signs": "differ"}, "entrance": "PET-MAD pressed the molecule through the layer onto the slab and lifted it off in several ways, and DFT relaxed only the highest point of the lowest one or two, with the height of its centre held and springs that keep its bonds from stretching far, which can raise it. A point whose layer then moved by over 0.8 Å is passed over, so the easiest way in may be lower. It lay 4.6 Å from the slab, and at -1.04 eV against the free molecule in rev-vdW-DF2. So no clear barrier over the gas was seen, but the potential may hide one further in.", "in_rev-vdW-DF2": {"bonded": "Mo to 3 Mo; F to 1 Mo; F to 2 Mo (×2)", "bonded_on_the_clean_face": "Mo to 2 Mo; F to 1 Mo (×4)", "bonds_to_the_slab_Å": {"Mo1–Mo(s)": [2.81, 2.86, 3.24], "F2–Mo(s)": [2.08], "F5–Mo(s)": [2.14, 2.36], "F6–Mo(s)": [2.13, 2.25]}, "own_bonds_Å": {"Mo1–F2": 2.1, "Mo1–F3": 1.9, "Mo1–F4": 1.89, "Mo1–F5": 2.22, "Mo1–F6": 2.25, "Mo1–F7": 1.9}, "bader_charge_e": -1.93, "bader_charges_e": {"Mo1": 2.02, "F2": -0.69, "F3": -0.62, "F4": -0.61, "F5": -0.71, "F6": -0.71, "F7": -0.59}, "work_function_eV": {"the_layer_alone": 3.56, "with_it": 5.03}, "wavenumbers_cm-1": "58 67 107 120 133 157 202 208 225 236 254 272 287 328 361 397 409 437 566 591 600", "to_the_nearest_spectators_Å": ["F6–H(l) 2.27", "F5–H(l) 2.27", "F2–H(l) 2.38"], "structure_Å": "Mo1 0.00 0.00 2.39; F2 -1.41 1.51 2.00; F3 0.93 -1.46 3.18; F4 0.89 1.41 3.28; F5 -1.29 -1.67 1.71; F6 2.12 0.12 1.63; F7 -1.32 -0.22 3.73; Mo(s) -0.11 -1.39 -0.05; Mo(s) -0.95 1.22 -0.02; Mo(s) 1.65 1.27 -0.09; Mo(s) -2.86 -1.31 -0.02; Mo(s) 2.66 -1.35 0.00; H(l) 3.11 -1.76 2.44; H(l) -3.24 -0.72 2.42; H(l) -1.45 3.88 1.97"}, "notes": ["MoF6* is bound differently on the clean face (Mo to 2 Mo; F to 1 Mo (×4)), so the two faces' values are of unlike states."], "run_times": ["a search for a fragment's layers with the learned potential PET-MAD (128 atoms): 2,259 s on 16 vCPUs (AMD EPYC).", "anneals by molecular dynamics, and relaxations with a learned potential, and not DFT (88 atoms): 105 s on one shared H100.", "relaxations with a learned potential, and not DFT, 2 runs (88 to 95 atoms): 2 to 3 s each on one shared H100.", "rev-vdW-DF2 relaxation of a slab in our DFT code, 10 runs (88 to 95 atoms): 54 to 706 s each on 16 vCPUs (AMD EPYC, Intel Xeon).", "rev-vdW-DF2 single point on a slab in our DFT code, with a search for lower electronic states, 6 runs (88 to 95 atoms): 30 to 1,191 s each on 16 vCPUs (AMD EPYC, Intel Xeon).", "a search for a fragment's poses with the learned potential PET-MAD (71 atoms): 204 s on 16 vCPUs (AMD EPYC).", "a search for a fragment's poses among spectators with the learned potential PET-MAD (95 atoms): 1,300 s on 16 vCPUs (AMD EPYC).", "r²SCAN+rVV10 single point on a slab in our DFT code, with a search for lower electronic states, 4 runs (88 to 95 atoms): 134 to 1,110 s each on 16 vCPUs (AMD EPYC).", "optB88-vdW single point on a slab in our DFT code, with a search for lower electronic states, 4 runs (88 to 95 atoms): 48 to 1,339 s each on 16 vCPUs (AMD EPYC, Intel Xeon).", "RPBE single point on a slab in our DFT code, with a search for lower electronic states, 4 runs (88 to 95 atoms): 37 to 964 s each on 16 vCPUs (AMD EPYC, Intel Xeon).", "rev-vdW-DF2 force constants of an adsorbate by finite differences in our DFT code, 2 runs (95 atoms): 471 to 546 s each on 16 vCPUs (AMD EPYC, Intel Xeon).", "rev-vdW-DF2 relaxation with a molecule's height held in our DFT code, with the learned potential PET-MAD choosing the steps, 2 runs (95 atoms): 229 to 337 s each on 16 vCPUs (AMD EPYC, Intel Xeon)."]}